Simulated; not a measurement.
{"formula": "Na2Sc2TcO6", "space_group": "C2/m", "property": "electric field gradients and quadrupole couplings", "method": {"name": "r²SCAN", "program": "dft", "known_error": "In our tests on 74 crystals, none a known magnet or with a U, 83 quadrupole couplings lay typically 10% from the measured ones, but small ones can be far off, and in four salts with nearly degenerate d orbitals Fe's Mössbauer splittings were mostly 1.6 to 3 times too large."}, "notes": ["The gradients are for atoms at rest. Vzz is the tensor's principal value of largest size. A coupling is the size of eQVzz/h, for the isotope's tabulated quadrupole moment Q (Stone, IAEA, INDC(NDS)-0833, 2021). A site's number counts its element's sites in the structure's order.", "The gradients are those of the magnetic state, whose order, uneven filling of the orbitals or slight distortion can give a site a gradient or an asymmetry that the structure's symmetry forbids. Where it makes a site's atoms differ, the largest is given. An NQR line leaves out the hyperfine field of that order, which would split it.", "The remaining notes are on the crystal's structure and ground state.", "r²SCAN can choose the wrong magnetic order, or give one to a crystal that really has none."], "caution": "Some of these results are doubtful; see the notes after them.", "structure": {"cell": {"a": 5.413, "b": 9.305, "c": 5.752, "beta": 107.73}, "sites": [["Na", "4g", 0, 0.1654, 0], ["Sc", "4h", 0, 0.3353, 0.5], ["Tc", "2c", 0, 0, 0.5], ["O", "4i", 0.2542, 0, 0.3046], ["O", "8j", 0.2212, 0.165, 0.6945]], "relaxed_in": "r²SCAN", "starting_structure": "a calculated one from the Alexandria database"}, "values": {"sites": {"Na": {"Vzz_1e21_V_per_m2": -0.84, "asymmetry": 0.26, "Vzz_axis": "along c", "isotope": "23Na", "quadrupole_coupling_size_MHz": 2.12, "highest_NQR_line_MHz": 1.07}, "Sc": {"Vzz_1e21_V_per_m2": 3.1, "asymmetry": 0.19, "isotope": "45Sc", "quadrupole_coupling_size_MHz": 16.5, "highest_NQR_line_MHz": 3.52}, "Tc": {"Vzz_1e21_V_per_m2": -3.76, "asymmetry": 0.99, "isotope": "99Tc", "quadrupole_coupling_size_MHz": 11.7, "highest_NQR_line_MHz": 1.79}, "O1": {"Vzz_1e21_V_per_m2": 4.11, "asymmetry": 0.15, "isotope": "17O", "quadrupole_coupling_size_MHz": 2.54, "highest_NQR_line_MHz": 0.759}, "O2": {"Vzz_1e21_V_per_m2": 5.13, "asymmetry": 0.25, "isotope": "17O", "quadrupole_coupling_size_MHz": 3.18, "highest_NQR_line_MHz": 0.941}}}, "ground_state": {"method": "r²SCAN", "program": "dft", "energy_above_hull_meV_per_atom": 37, "magnetic_order": "antiferromagnetic"}, "notes_on_the_results": {"notes": ["Where the asymmetry is near 1, Vzz's sign and axis say little.", "The remaining notes are on the crystal's structure and ground state.", "Without a U, the gap in r²SCAN of a compound with moments on an open d shell can be several times too narrow."]}, "run_times": {"this_property": ["r²SCAN single point with electric field gradients (22 atoms, 147 k-points, spin-polarised): 26 s on 16 vCPUs (Intel Xeon)."]}}